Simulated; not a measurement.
{"formula": "BaAg2SiTeS3", "space_group": "P1", "property": "electric field gradients and quadrupole couplings", "method": {"name": "r²SCAN+rVV10", "program": "dft", "known_error": "In our tests on 74 crystals, 83 quadrupole couplings of various elements lay typically 10% from the measured ones, and within 25% four times in five, though small ones can be far off."}, "notes": ["The gradients are for atoms at rest. Vzz is the tensor's principal value of largest size. A coupling is the size of eQVzz/h, for the isotope's tabulated quadrupole moment Q (Stone, IAEA, INDC(NDS)-0833, 2021). A site's number counts its element's sites in the structure's order.", "Spin–orbit coupling is left out, which can move the gradients at and beside Te. In our tests it moved some heavy elements' by next to nothing, and Bi's in Bi₂Se₃ by over half.", "The remaining notes are on the crystal's structure and ground state.", "r²SCAN+rVV10 puts Cu's and Ag's filled d levels too high, so such a compound's gap is typically 0.6 to 1.1 eV too narrow, and can close."], "caution": "Some of these results are doubtful; see the notes after them.", "values": {"sites": {"Ag1": {"Vzz_1e21_V_per_m2": -9.35, "asymmetry": 0.47}, "Ag2": {"Vzz_1e21_V_per_m2": -13.7, "asymmetry": 0.58}, "Ba": {"Vzz_1e21_V_per_m2": -3.61, "asymmetry": 0.85, "isotope": "137Ba", "quadrupole_coupling_size_MHz": 20.6, "highest_NQR_line_MHz": 11.4}, "Si": {"Vzz_1e21_V_per_m2": 1.55, "asymmetry": 0.55}, "Te": {"Vzz_1e21_V_per_m2": 32.5, "asymmetry": 0.97}, "S1": {"Vzz_1e21_V_per_m2": 9.63, "asymmetry": 0.76, "Vzz_axis": "towards a neighbouring Si", "isotope": "33S", "quadrupole_coupling_size_MHz": 16.2, "highest_NQR_line_MHz": 8.83}, "S2": {"Vzz_1e21_V_per_m2": 9.39, "asymmetry": 0.73, "Vzz_axis": "towards a neighbouring Si", "isotope": "33S", "quadrupole_coupling_size_MHz": 15.8, "highest_NQR_line_MHz": 8.55}, "S3": {"Vzz_1e21_V_per_m2": 9.25, "asymmetry": 0.81, "Vzz_axis": "towards a neighbouring Si", "isotope": "33S", "quadrupole_coupling_size_MHz": 15.5, "highest_NQR_line_MHz": 8.57}}}, "structure": {"cell": {"a": 6.294, "b": 6.235, "c": 6.423, "alpha": 113.77, "beta": 112.93, "gamma": 98.47}, "sites": [["Ag", "1a", 0, 0, 0], ["Ag", "1a", 0.3609, 0.412, 0.0273], ["Ba", "1a", 0.6684, 0.2293, 0.5487], ["Si", "1a", 0.117, 0.6631, 0.4705], ["Te", "1a", 0.4924, 0.0067, 0.8946], ["S", "1a", 0.1164, 0.6664, 0.1397], ["S", "1a", 0.1537, 0.3329, 0.4772], ["S", "1a", 0.8033, 0.7265, 0.4958]], "relaxed_in": "r²SCAN+rVV10", "starting_structure": "a calculated one from the Open Quantum Materials Database"}, "ground_state": {"method": "r²SCAN+rVV10", "program": "dft", "energy_above_hull_meV_per_atom": 85, "magnetic_order": "none"}, "notes_on_the_results": {"notes": ["By Löwdin's projections, S1's p orbital along the axis of Vzz holds 1.37 electrons, and the two across it 1.71 each on average; S2's p orbital along the axis of Vzz holds 1.37 electrons, and the two across it 1.70 each on average; S3's p orbital along the axis of Vzz holds 1.37 electrons, and the two across it 1.70 each on average. These counts move charge from anions to cations, so they compare only between sites with like neighbours, and to about 0.03 electron. In our tests such counts followed large changes of a gradient, but not always those of about 10%.", "Where the asymmetry is near 1, Vzz's sign and axis say little."]}, "run_times": {"this_property": ["r²SCAN+rVV10 single point with electric field gradients (8 atoms, 6×6×6 k-mesh): 17 s on 16 vCPUs (AMD EPYC).", "r²SCAN+rVV10 single point (8 atoms, 6×6×6 k-mesh): 19 s on 16 vCPUs (AMD EPYC).", "Together these used 9.6 vCPU-minutes."]}}